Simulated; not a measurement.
{"formula": "Zr4Ta3", "space_group": "P6/mmm", "property": "relaxed structure and formation energy", "method": {"name": "r²SCAN", "program": "dft", "known_error": "On alloys and other crystals with few anions or none in our tests, it missed measured formation enthalpies by 0.05 eV per atom and volumes by 1.5% on average. Its competing phases and elements may have used any of our builds. Put on one zero, their energies agreed within 0.13 meV per atom in nine of ten, but about one magnetic run in fifty ended in another state."}, "notes": ["A learned potential took the relaxation's first steps, and DFT finished it. No distortion of lower symmetry was looked for, except any that an order of spins or orbitals brings, so the crystal may be unstable against one.", "The values with spin–orbit coupling rest on a further run, with no atom moved. All the others leave it out.", "The hull is built from a list of measured and predicted phases of these elements, in the same method. Most of those were relaxed by a learned potential and then loosely by DFT, which in a few left the potential's cell as it was.", "In our tests the cohesive energies of 22 transition metals missed by 0.4 eV per atom on average, and a compound carries its elements' errors in proportion.", "The states at the Fermi level are averaged over about 0.1 eV.", "A label such as Zr1 counts that element's sites, in the structure's order.", "The formation energy is relative to ω-Zr (lower in r²SCAN than its usual form) and bcc Ta.", "Our list of phases has no other structure of this formula, so none was compared."], "structure": {"cell": {"a": 5.469, "c": 5.67}, "sites": [["Zr", "2c", "1/3", "2/3", 0], ["Zr", "2e", 0, 0, 0.234], ["Ta", "3g", 0.5, 0, 0.5]], "relaxed_in": "r²SCAN", "before_relaxation": {"source": "a calculated one from the Alexandria database", "space_group": "P6/mmm", "cell": {"a": 5.47, "c": 5.703}, "sites": [["Zr", "2c", "1/3", "2/3", 0], ["Zr", "2e", 0, 0, 0.2362], ["Ta", "3g", 0.5, 0, 0.5]]}}, "values": {"formation_energy_eV_per_atom": 0.114, "energy_above_hull_meV_per_atom": 118, "cohesive_energy_eV_per_atom": 6.55, "band_gap_eV": 0.0, "states_at_fermi_level_per_eV_per_atom": 1.29, "unenhanced_sommerfeld_coefficient_mJ_per_K2_per_mol_of_atoms": 3.04, "density_g_per_cm3": 10.26, "volume_Å3_per_atom": 20.98, "magnetic_order": "none", "formation_energy_with_spin_orbit_eV_per_atom": 0.111, "band_gap_with_spin_orbit_eV": 0.0, "states_at_fermi_level_with_spin_orbit_per_eV_per_atom": 1.28, "dimensions_of_bonding": 3, "is_polar": false, "nearest_neighbours_Å": {"Zr–Zr": 2.65, "Ta–Ta": 2.73}, "neighbours": {"Zr1": "9 Zr (3 at 3.16 and 6 at 3.42 Å) and 6 Ta at 3.24 Å", "Zr2": "8 Zr (1 at 2.65, 1 at 3.02 and 6 at 3.42 Å) and 6 Ta at 3.12 Å", "Ta": "4 Ta at 2.73 Å and 8 Zr (4 at 3.12 and 4 at 3.24 Å) [icosahedron]"}, "lowest_mixture_of_other_formulas": [{"formula": "Zr", "share_of_atoms": 0.571}, {"formula": "Ta", "space_group": "P-42_1m", "share_of_atoms": 0.429, "formation_energy_eV_per_atom": -0.01, "lies_below_the_elements_reference": true, "structure_is_from": "the Materials Project"}], "energy_above_that_mixture_meV_per_atom": 118}, "notes_on_the_results": {"notes": ["No lower state came from starting with parallel or opposed spins. The first, coarse run had moments, which died in the relaxation."]}, "run_times": {"relaxation_and_ground_state": ["The learned potential PET-MAD, first guess at the structure, which DFT may not use (7 atoms): 10 s on 4 vCPUs (Intel Xeon).", "r²SCAN single point, 15 runs: from 4 s (7 atoms, 7×7×7 k-mesh, light settings) to 46 s (14 atoms, 196 k-points, spin-polarised, light settings) on 4 vCPUs, summing to 4.1 min.", "r²SCAN single point, 5 runs (spin-polarised, light settings): from 7 s (14 atoms, 196 k-points) to 22 s (14 atoms, 168 k-points) on 16 vCPUs, summing to 72 s.", "r²SCAN relaxation, 3 runs (7 atoms): from 9 s to 18 s (both of those: 7×7×7 k-mesh, spin-polarised, 6 steps) on 16 vCPUs (Intel Xeon), summing to 39 s.", "r²SCAN single point with band energies (7 atoms, 7×7×7 k-mesh, bands at 133 k-points): 20 s on 4 vCPUs (Intel Xeon).", "r²SCAN single point with density of states (7 atoms, 135 k-points, 1,080-point k-mesh for the density of states): 8 s on 4 vCPUs (AMD EPYC).", "r²SCAN+SOC single point with density of states (7 atoms, 135 k-points, 1,080-point k-mesh for the density of states): 9 s on 16 vCPUs (AMD EPYC).", "Together these used 51 vCPU-minutes."]}}